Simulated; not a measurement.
{"formula": "Sr3ScSn6", "space_group": "R-3c", "property": "electric field gradients and quadrupole couplings", "method": {"name": "r²SCAN", "program": "dft", "known_error": "In our tests on 74 crystals, 83 quadrupole couplings of various elements lay typically 10% from the measured ones, and within 25% four times in five, though small ones can be far off."}, "notes": ["The gradients are for atoms at rest. Vzz is the tensor's principal value of largest size. A coupling is the size of eQVzz/h, for the isotope's tabulated quadrupole moment Q (Stone, IAEA, INDC(NDS)-0833, 2021).", "Spin–orbit coupling is left out, which can move the gradients at and beside Sn. In our tests it moved some heavy elements' by next to nothing, and Bi's in Bi₂Se₃ by over half."], "caution": "Some of these results are doubtful; see the notes after them.", "values": {"sites": {"Sr": {"Vzz_1e21_V_per_m2": 1.2, "asymmetry": 0.99, "isotope": "87Sr", "quadrupole_coupling_size_MHz": 8.84, "highest_NQR_line_MHz": 1.35}, "Sc": {"Vzz_1e21_V_per_m2": -0.22, "asymmetry": 0.0, "Vzz_axis": "along c", "isotope": "45Sc", "quadrupole_coupling_size_MHz": 1.18, "highest_NQR_line_MHz": 0.253}, "Sn": {"Vzz_1e21_V_per_m2": 10.6, "asymmetry": 0.48}}}, "structure": {"cell": {"a": 12.818, "c": 12.753}, "sites": [["Sr", "18e", 0.4324, 0, 0.25], ["Sc", "6b", 0, 0, 0], ["Sn", "36f", 0.0644, 0.2081, 0.3461]], "relaxed_in": "r²SCAN", "starting_structure": "a calculated one from the Alexandria database"}, "ground_state": {"method": "r²SCAN", "program": "dft", "energy_above_hull_meV_per_atom": 74, "magnetic_order": "none"}, "notes_on_the_results": {"notes": ["At Sr and Sn, a coarser mesh of k-points may change the gradient by up to a quarter, or by 0.04 × 10²¹ V/m² where it is small.", "Where the asymmetry is near 1, Vzz's sign and axis say little."]}, "run_times": {"this_property": ["r²SCAN single point with electric field gradients, 2 runs (20 atoms): 24 s (160 k-points) and 25 s (320 k-points) on 16 vCPUs (Intel Xeon)."]}}